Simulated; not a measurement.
{"formula": "K2Sc2P2O", "space_group": "I4/mmm", "property": "spin–orbit splittings at the band edges", "method": {"name": "r²SCAN with spin–orbit coupling", "program": "dft", "known_error": "In our tests on 11 semiconductors with no atom heavier than tellurium, r²SCAN's split-off energies were typically 5% under the measured ones (in Carrier and Wei, arXiv:cond-mat/0403409), while its gaps are usually too narrow, and its spin splittings have had only one test against measurement (Sakano et al., arXiv:1205.3005)."}, "notes": ["The bands, and so the gap, were made self-consistent with spin–orbit coupling, with no atom moved.", "The crystal has an inversion, which with time reversal keeps every level twofold, so no band's spins are split.", "Coordinates of k are in the reciprocal axes of the conventional cell."], "caution": "The crystal's structure or ground state is in some doubt; see the notes after the results.", "values": {"r²SCAN_gap_without_the_coupling_eV": 0.11, "r²SCAN_gap_with_the_coupling_eV": 0.11, "valence_top_at": "near k = (0.14, 0.14, 0)", "conduction_bottom_at": "Γ", "valence_spin_splitting_meV": 0, "valence_spin_splitting_coefficient_α_eV_Å": 0, "conduction_spin_splitting_meV": 0, "conduction_spin_splitting_coefficient_α_eV_Å": 0}, "structure": {"cell": {"a": 4.309, "c": 16.529}, "sites": [["K", "4e", 0, 0, 0.1803], ["Sc", "4c", 0, 0.5, 0], ["P", "4e", 0, 0, 0.3957], ["O", "2a", 0, 0, 0]], "relaxed_in": "r²SCAN", "starting_structure": "a calculated one from the Alexandria database"}, "ground_state": {"method": "r²SCAN", "program": "dft", "energy_above_hull_meV_per_atom": 6, "magnetic_order": "none"}, "notes_on_the_results": {"notes": ["Without the coupling, neither edge is a threefold level that lies clear of the other bands, so no split-off energy is given.", "The remaining notes are on the crystal's structure and ground state.", "In r²SCAN, a gap as narrow as this crystal's is often half the real one, or less."]}, "run_times": {"this_property": ["r²SCAN+SOC single point with band energies (7 atoms, 100 k-points, with a search for the band edges over many further k-points): 8 s on 16 vCPUs (Intel Xeon)."]}}